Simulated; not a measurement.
{"formula": "Ca2(O2)Br3", "space_group": "C2/m", "property": "electric field gradients and quadrupole couplings", "method": {"name": "r²SCAN+rVV10", "program": "dft", "known_error": "In our tests on 74 crystals, none a known magnet or with a U, 83 quadrupole couplings lay typically 10% from the measured ones, but small ones can be far off, and in four salts with nearly degenerate d orbitals Fe's Mössbauer splittings were mostly 1.6 to 3 times too large."}, "notes": ["The gradients are for atoms at rest. Vzz is the tensor's principal value of largest size. A coupling is the size of eQVzz/h, for the isotope's tabulated quadrupole moment Q (Stone, IAEA, INDC(NDS)-0833, 2021). A site's number counts its element's sites in the structure's order.", "The gradients are those of the magnetic state, whose order, uneven filling of the orbitals or slight distortion can give a site a gradient or an asymmetry that the structure's symmetry forbids. Where it makes a site's atoms differ, the largest is given. An NQR line leaves out the hyperfine field of that order, which would split it.", "The remaining notes are on the crystal's structure and ground state.", "Where the moments lie on non-metals, the gap in r²SCAN+rVV10 can be far narrower than a hybrid functional's.", "r²SCAN+rVV10 can choose the wrong magnetic order, or give one to a crystal that really has none."], "caution": "Some of these results are doubtful; see the notes after them.", "values": {"sites": {"Ca": {"Vzz_1e21_V_per_m2": 2.94, "asymmetry": 0.73, "isotope": "43Ca", "quadrupole_coupling_size_MHz": 2.9, "highest_NQR_line_MHz": 0.587}, "O": {"Vzz_1e21_V_per_m2": 22.1, "asymmetry": 0.92, "isotope": "17O", "quadrupole_coupling_size_MHz": 13.7, "highest_NQR_line_MHz": 3.67}, "Br1": {"Vzz_1e21_V_per_m2": -16.8, "asymmetry": 0.26, "Vzz_axis": "at 89° to its shortest bond (to Ca)", "isotope": "79Br", "quadrupole_coupling_size_MHz": 126, "highest_NQR_line_MHz": 63.5}, "Br2": {"Vzz_1e21_V_per_m2": 1.9, "asymmetry": 0.12, "Vzz_axis": "at 56° to its shortest bond (to Ca)", "isotope": "79Br", "quadrupole_coupling_size_MHz": 14.2, "highest_NQR_line_MHz": 7.11}}}, "structure": {"cell": {"a": 12.901, "b": 4.291, "c": 5.929, "beta": 93.4}, "sites": [["Ca", "4i", 0.3739, 0, 0.7276], ["O", "4g", 0, 0.3437, 0], ["Br", "2c", 0, 0, 0.5], ["Br", "4i", 0.2758, 0, 0.2475]], "relaxed_in": "r²SCAN+rVV10", "starting_structure": "a calculated one from the Alexandria database"}, "ground_state": {"method": "r²SCAN+rVV10", "program": "dft", "energy_above_hull_meV_per_atom": 53, "magnetic_order": "antiferromagnetic"}, "notes_on_the_results": {"notes": ["By Löwdin's projections, Br1's p orbital along the axis of Vzz holds 1.91 electrons, and the two across it 1.80 each on average; Br2's p orbital along the axis of Vzz holds 1.83 electrons, and the two across it 1.84 each on average. These counts move charge from anions to cations, so they compare only between sites with like neighbours, and to about 0.03 electron. In our tests an imbalance of under 0.2 electron followed the gradient poorly.", "Where the asymmetry is near 1, Vzz's sign and axis say little.", "The remaining notes are on the crystal's structure and ground state.", "The crystal's relaxation began in space group P-1 with 7 atoms in the primitive cell, and ended within 0.03 Å of the higher symmetry of space group C2/m."]}, "run_times": {"this_property": ["r²SCAN+rVV10 single point with electric field gradients (14 atoms, 140 k-points, spin-polarised): 18 s on 16 vCPUs (AMD EPYC).", "r²SCAN+rVV10 single point (14 atoms, 140 k-points, spin-polarised): 45 s on 16 vCPUs (Intel Xeon).", "Together these used 17 vCPU-minutes."]}}